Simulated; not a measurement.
{"formula": "Tl2CaThSe4", "space_group": "P2/m", "property": "effective masses", "method": {"name": "r²SCAN+rVV10 without spin–orbit coupling or phonons, as the bare bands' conductivity masses, averaged over each edge's carriers at 300 K", "program": "The DFT code and BoltzTraP2 26.3.1", "known_error": "We have no test on the bands of thorium, whose masses depend strongly on the functional."}, "notes": ["A carrier's mass is the harmonic mean over directions.", "The distance to the next band is the least at one k-point, among the states within 0.1 eV of the edge.", "In reality an actinide's 5f bands are much changed by spin–orbit coupling and by correlation, which are left out, so the figures for any edge that is made of them are only a rough guide.", "Coordinates of k are in the reciprocal axes of the conventional cell.", "The remaining notes are on the crystal's structure and ground state.", "The gap in r²SCAN+rVV10 is typically 20 to 30% too narrow, by our tests.", "With spin–orbit coupling a gap in r²SCAN+rVV10 is usually too narrow, so it needn't be nearer the real one than the gap without."], "caution": "Some of these results are doubtful; see the notes after them.", "structure": {"cell": {"a": 7.322, "b": 4.299, "c": 8.056, "beta": 107.86}, "sites": [["Tl", "1a", 0, 0, 0], ["Tl", "1e", 0.5, 0.5, 0], ["Ca", "1f", 0, 0.5, 0.5], ["Th", "1g", 0.5, 0, 0.5], ["Se", "2m", 0.2444, 0, 0.7089], ["Se", "2n", 0.2683, 0.5, 0.2885]], "relaxed_in": "r²SCAN+rVV10", "starting_structure": "a calculated one from the Alexandria database"}, "values": {"electron_mass_mₑ": 1.5, "electron_masses_by_direction_mₑ": {"along b": 0.73, "at 4° from [101]": 2.0, "at 9° from [10−1]": 5.9}, "electron_density_of_states_mass_mₑ": 3.4, "effective_density_of_conduction_states_at_300_K_per_cm3": 1.6e+20, "conduction_bottom_at": "Γ", "distance_to_the_next_conduction_band_eV": 0.28, "hole_mass_mₑ": 0.4, "hole_masses_by_direction_mₑ": {"normal to the ab plane": 0.23, "along b": 0.57, "along a": 0.71}, "hole_density_of_states_mass_mₑ": 0.44, "effective_density_of_valence_states_at_300_K_per_cm3": 7.2e+18, "valence_top_at": "zone-boundary point k = (0, 0, 0.5)", "distance_to_the_next_valence_band_eV": 0.74}, "ground_state": {"method": "r²SCAN+rVV10", "program": "dft", "energy_above_hull_meV_per_atom": 18, "magnetic_order": "none"}, "notes_on_the_results": {"notes": ["With spin–orbit coupling the conduction bottom is at a point near k = (0.5, 0.33, −0.5), so the electrons' masses may differ from these."]}, "run_times": {"this_property": ["r²SCAN+rVV10 single point with band energies (8 atoms, 36 k-points, bands at 64 k-points): 23 s on 4 vCPUs (Intel Xeon).", "r²SCAN+rVV10 single point with band energies, 5 runs (8 atoms, 36 k-points): from 8 s (bands at 108 k-points) to 17 s (bands at 320 k-points) on 16 vCPUs (Intel Xeon), summing to 66 s.", "BoltzTraP2, band interpolation and Boltzmann transport (8 atoms, 4 bands, 679 irreducible k-points): 25 s on 4 vCPUs (Intel Xeon).", "Together these used 21 vCPU-minutes."]}}